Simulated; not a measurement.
{"material": "amorphous Pr₀.₉Ti₀.₁O₀.₉₄N₀.₄ on 4H-SiC", "family": "amorphous insulators on GaN and silicon carbide", "design": {"channel": "4H-SiC", "host": "Pr", "guest": "Ti", "share": 0.1, "nitrogen": 0.3}, "what": "one cell of amorphous Pr₀.₉Ti₀.₁O₀.₉₄N₀.₄", "formula": "Pr36Ti4N16O38", "method": "Quenched from the melt with the learned potential PET-MAD, which also gave the vibrations, and relaxed with its cell in r²SCAN (our DFT code). The gap with vibrations is from one snapshot, so its difference from the gap at rest is noisy. A gap is at Γ. It passes over one filled level for every 20 anions, and up to as many empty ones that are spread over fewer than ten atoms. The optical permittivity is from r²SCAN in VASP.", "check_against_measurements": {"summary": "Barriers for holes were compared with 18 photoemission values from three groups, mostly of simple oxides on GaN. A change of insulator within one group's values was 0.63 eV off, against 1.03 eV for predicting no change, but among the metal oxides alone it was hardly better than predicting no change. Barriers for electrons failed the same check (1.6 eV off, no better than no change), and oxynitrides, the interface's own dipole and the other properties are unchecked.", "properties": {"barrier for holes": {"bar": "missed, with an error in a change of 0.63 eV, where 0.5 was allowed and predicting no change gives 1.03", "least_change_taken_as_resolved": "0.65 eV"}}, "failed": {"barrier for electrons": "an error in a change of 1.63 eV, against a bar of 0.50 and 1.60 for predicting no change"}}, "known_limit": "Against 12 measured cases on GaN and SiC, ten of this method's conduction edges were within about 0.8 eV, as often high as low. MgO's was about 3 eV too low, and that of an oxide of Al and Ti 1.5 eV too high. So a change in the barrier for electrons between insulators was no better than predicting none. Where our DFT code holds a lanthanide's 4f shell in the core, it uses pslibrary's PAW files with an added f projector. That projector was set by agreement with VASP, so a repeat in VASP isn't wholly independent.", "caveats": ["The learned potential treated Pr as La. DFT has Pr with its 4f shell in the core, so the edges leave out any 4f levels.", "By our own rule, a cell is partly crystallised if its cations' strongest Bragg peak is over half a perfect crystal's. Glassy ones have 0.15 to 0.4 of it, and some lie between.", "The hybrid's gaps of these glasses can miss those of real films by about 2 eV either way. Silica's is 9.9 eV against a measured 8.9 (Afanas'ev and Stesmans, 2000), and MgO's barriers on GaN are 2.3 eV for holes and 0.1 for electrons, against a measured 1.2 and 2.8 (Supardan and colleagues, 2019)."], "quench_ps": 14.1, "partly_crystallised": false, "density_g_cm3": 5.835, "optical_permittivity_zz": 4.973, "gap_ev": {"r2scan": 2.407, "hse06": 3.107, "dielectric_dependent_pbe0": 3.484, "dielectric_dependent_pbe0_with_vibrations": 3.336}, "cations": {"Pr": {"anions_around": 5.75, "median_bond_angstrom": 2.438}, "Ti": {"anions_around": 4.5, "median_bond_angstrom": 1.926}}, "largest_force_left_ev_angstrom": 0.021, "structure_from_learned_potential": {"lattice_angstrom": [[12.066, 0.0, 0.0], [0.0, 12.066, 0.0], [0.0, 0.0, 12.066]], "sites_fractional": [["Pr", 0.7569, 0.3042, 0.7365], ["O", 0.6243, 0.5654, 0.336], ["Pr", 0.1935, 0.0185, 0.147], ["Pr", 0.0486, 0.2286, 0.6625], ["O", 0.6765, 0.0665, 0.1599], ["Pr", 0.2113, 0.659, 0.7746], ["Pr", 0.0735, 0.2102, 0.3485], ["O", 0.0425, 0.9417, 0.05], ["O", 0.3424, 0.5526, 0.8814], ["Pr", 0.0195, 0.5135, 0.5964], ["O", 0.989, 0.331, 0.229], ["O", 0.4022, 0.0202, 0.6096], ["O", 0.5854, 0.1863, 0.7333], ["Pr", 0.3769, 0.1502, 0.7609], ["O", 0.4976, 0.1078, 0.3376], ["Pr", 0.7261, 0.7849, 0.9148], ["O", 0.6342, 0.7584, 0.5687], ["Pr", 0.4965, 0.8344, 0.6872], ["O", 0.5221, 0.8548, 0.363], ["N", 0.3717, 0.297, 0.9143], ["O", 0.9593, 0.152, 0.5023], ["Pr", 0.6838, 0.0714, 0.8702], ["N", 0.5961, 0.7536, 0.0714], ["Pr", 0.9979, 0.0213, 0.8776], ["Pr", 0.2915, 0.692, 0.1875], ["Pr", 0.4079, 0.9173, 0.9508], ["O", 0.2806, 0.0605, 0.968], ["Pr", 0.8132, 0.3455, 0.1481], ["N", 0.8212, 0.6599, 0.7862], ["N", 0.8739, 0.1167, 0.7227], ["O", 0.0682, 0.6039, 0.8847], ["Pr", 0.8559, 0.9842, 0.1414], ["N", 0.1087, 0.7382, 0.274], ["N", 0.8822, 0.9193, 0.5368], ["Pr", 0.8933, 0.5307, 0.894], ["O", 0.1144, 0.5264, 0.4271], ["N", 0.8725, 0.6694, 0.0391], ["N", 0.8249, 0.9544, 0.943], ["Ti", 0.8528, 0.0671, 0.5756], ["Pr", 0.6761, 0.5867, 0.6743], ["O", 0.1534, 0.5751, 0.1057], ["Ti", 0.5969, 0.175, 0.2344], ["Pr", 0.5463, 0.906, 0.1848], ["O", 0.844, 0.5081, 0.2544], ["O", 0.2352, 0.5065, 0.6599], ["Pr", 0.0029, 0.8873, 0.3716], ["O", 0.5646, 0.691, 0.8019], ["O", 0.3918, 0.5287, 0.1056], ["Pr", 0.5826, 0.3179, 0.9654], ["O", 0.3234, 0.8363, 0.7942], ["N", 0.4856, 0.2364, 0.1446], ["N", 0.6188, 0.4453, 0.8175], ["Pr", 0.9258, 0.7882, 0.6808], ["N", 0.8015, 0.8512, 0.2738], ["O", 0.6409, 0.466, 0.0837], ["O", 0.3435, 0.6013, 0.3516], ["O", 0.6811, 0.3417, 0.5653], ["Pr", 0.5265, 0.5952, 0.9664], ["N", 0.2622, 0.2233, 0.1359], ["Pr", 0.0428, 0.7415, 0.031], ["N", 0.3848, 0.328, 0.3491], ["N", 0.681, 0.2958, 0.2809], ["O", 0.2584, 0.1021, 0.3296], ["N", 0.3488, 0.8847, 0.1414], ["Pr", 0.1989, 0.7063, 0.4576], ["Pr", 0.5058, 0.4398, 0.2371], ["N", 0.0848, 0.7031, 0.6171], ["Pr", 0.5536, 0.2047, 0.5319], ["Pr", 0.7061, 0.8914, 0.444], ["O", 0.94, 0.3859, 0.7347], ["Pr", 0.1993, 0.9214, 0.6645], ["O", 0.5818, 0.9167, 0.8384], ["Pr", 0.2541, 0.439, 0.0103], ["Pr", 0.498, 0.6684, 0.4453], ["Ti", 0.3681, 0.186, 0.0234], ["O", 0.705, 0.0725, 0.5247], ["Pr", 0.3624, 0.9663, 0.4274], ["O", 0.4913, 0.5371, 0.5829], ["O", 0.1241, 0.3138, 0.5132], ["O", 0.3609, 0.7892, 0.5425], ["O", 0.496, 0.0976, 0.9529], ["O", 0.0127, 0.0444, 0.2613], ["Pr", 0.2847, 0.419, 0.4882], ["O", 0.8419, 0.5563, 0.5418], ["O", 0.0614, 0.8655, 0.8013], ["O", 0.762, 0.2557, 0.9554], ["Pr", 0.0358, 0.5401, 0.2573], ["Pr", 0.7511, 0.4453, 0.418], ["Pr", 0.4267, 0.4432, 0.7359], ["O", 0.3873, 0.2855, 0.6249], ["Ti", 0.3614, 0.2076, 0.2631], ["O", 0.1685, 0.0971, 0.7342], ["O", 0.1729, 0.914, 0.4726], ["Pr", 0.7448, 0.6689, 0.1929]]}, "structure_after_r2scan": {"lattice_angstrom": [[11.712, -0.129, 0.366], [-0.129, 12.154, 0.0], [0.366, 0.0, 12.2]], "sites_fractional": [["Pr", 0.7421, 0.3249, 0.6962], ["O", 0.5915, 0.5633, 0.3207], ["Pr", 0.1981, 0.983, 0.1708], ["Pr", 0.0276, 0.2069, 0.6508], ["O", 0.6788, 0.0655, 0.1644], ["Pr", 0.2396, 0.6646, 0.7556], ["Pr", 0.0776, 0.2243, 0.3196], ["O", 0.0566, 0.9023, 0.0701], ["O", 0.3602, 0.5519, 0.8518], ["Pr", 0.9938, 0.4887, 0.5731], ["O", 0.9929, 0.3434, 0.2004], ["O", 0.4162, 0.0413, 0.6493], ["O", 0.5454, 0.2578, 0.7436], ["Pr", 0.3529, 0.1846, 0.7817], ["O", 0.4822, 0.1154, 0.3442], ["Pr", 0.7326, 0.8102, 0.9055], ["O", 0.6277, 0.7493, 0.5624], ["Pr", 0.5302, 0.8716, 0.6844], ["O", 0.5201, 0.8298, 0.3529], ["N", 0.3306, 0.3073, 0.9421], ["O", 0.9519, 0.1221, 0.4889], ["Pr", 0.7353, 0.0935, 0.8786], ["N", 0.6218, 0.7451, 0.057], ["Pr", 0.0613, 0.0067, 0.9091], ["Pr", 0.3118, 0.7073, 0.2001], ["Pr", 0.4228, 0.9403, 0.9459], ["O", 0.2598, 0.0567, 0.9678], ["Pr", 0.7975, 0.3675, 0.1316], ["N", 0.847, 0.6781, 0.8027], ["N", 0.8365, 0.1274, 0.7035], ["O", 0.1079, 0.5773, 0.8875], ["Pr", 0.8698, 0.9782, 0.1506], ["N", 0.2022, 0.8362, 0.3253], ["N", 0.8665, 0.9136, 0.5464], ["Pr", 0.9069, 0.5168, 0.8731], ["O", 0.0976, 0.5397, 0.4089], ["N", 0.8976, 0.5777, 0.0637], ["N", 0.8587, 0.9723, 0.9493], ["Ti", 0.8173, 0.0598, 0.5681], ["Pr", 0.6967, 0.6147, 0.6843], ["O", 0.1543, 0.6283, 0.1189], ["Ti", 0.585, 0.1757, 0.2283], ["Pr", 0.5757, 0.89, 0.1788], ["O", 0.8298, 0.5055, 0.2905], ["O", 0.3266, 0.5697, 0.6016], ["Pr", 0.0297, 0.9498, 0.4181], ["O", 0.5832, 0.7253, 0.8012], ["O", 0.3877, 0.5481, 0.0922], ["Pr", 0.5664, 0.3187, 0.9467], ["O", 0.3542, 0.8354, 0.7977], ["N", 0.4651, 0.229, 0.1456], ["N", 0.6302, 0.4708, 0.811], ["Pr", 0.9676, 0.7985, 0.6862], ["N", 0.7898, 0.8298, 0.2498], ["O", 0.6249, 0.4644, 0.0731], ["O", 0.337, 0.5963, 0.355], ["O", 0.6908, 0.2683, 0.5297], ["Pr", 0.5357, 0.5995, 0.9521], ["N", 0.2356, 0.1844, 0.1638], ["Pr", 0.0359, 0.7175, 0.0076], ["N", 0.3284, 0.3299, 0.3293], ["N", 0.6561, 0.3044, 0.2666], ["O", 0.2362, 0.0871, 0.3632], ["N", 0.3816, 0.8895, 0.1306], ["Pr", 0.1929, 0.7006, 0.4754], ["Pr", 0.4783, 0.4397, 0.2219], ["N", 0.0764, 0.6507, 0.6361], ["Pr", 0.524, 0.1742, 0.5365], ["Pr", 0.7101, 0.8636, 0.4318], ["O", 0.9492, 0.3681, 0.7301], ["Pr", 0.2443, 0.9382, 0.6832], ["O", 0.61, 0.9488, 0.8418], ["Pr", 0.243, 0.4787, 0.9909], ["Pr", 0.4822, 0.6527, 0.4669], ["Ti", 0.341, 0.189, 0.0374], ["O", 0.6592, 0.0251, 0.5331], ["Pr", 0.3561, 0.9359, 0.4019], ["O", 0.5644, 0.507, 0.5588], ["O", 0.0921, 0.3226, 0.5056], ["O", 0.3582, 0.812, 0.5536], ["O", 0.4765, 0.1284, 0.9393], ["O", 0.0108, 0.0559, 0.2558], ["Pr", 0.2651, 0.4194, 0.4815], ["O", 0.8027, 0.4808, 0.5775], ["O", 0.1016, 0.8469, 0.8171], ["O", 0.7541, 0.2712, 0.9639], ["Pr", 0.0182, 0.5243, 0.2392], ["Pr", 0.6987, 0.4322, 0.4212], ["Pr", 0.4529, 0.4447, 0.7061], ["O", 0.3558, 0.2999, 0.6171], ["Ti", 0.3437, 0.1933, 0.2749], ["O", 0.1566, 0.1044, 0.7481], ["O", 0.1234, 0.8827, 0.5597], ["Pr", 0.7367, 0.6464, 0.185]]}, "run_times": ["r²SCAN and HSE06 on the channel's crystal in our DFT code (8 atoms): 8 s on 16 vCPUs (Intel Xeon).", "melt, quench and vibrations of the glass with PET-MAD, 6 runs (94 atoms): 745 to 2,291 s each on 4 vCPUs (AMD EPYC, Intel Xeon).", "r²SCAN relaxation of the glass in our DFT code, 6 runs (94 atoms): 591 to 1,099 s each on 16 vCPUs (Intel Xeon).", "levels of the glass in our DFT code, once with HSE06 and twice with dielectric-dependent PBE0, 6 runs (94 atoms): 451 to 552 s each on 16 vCPUs (Intel Xeon).", "melt and quench of the insulator on the channel with PET-MAD, 10 runs (270 atoms): 620 to 3,597 s each on 16 vCPUs (AMD EPYC, Intel Xeon).", "r²SCAN relaxation of the stack in our DFT code, 10 runs (366 atoms): 353 to 1,117 s each on 16 vCPUs (AMD EPYC, Intel Xeon)."]}